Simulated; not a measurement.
{"material": "amorphous Al₅₁Zr₂₉Hf₂₀ oxide", "family": "amorphous high-κ oxides", "design": {"base": "Al", "second": "Hf", "second_percent": 20, "third": "Zr", "third_percent": 29, "fourth": null, "fourth_percent": 0, "nitrogen": 0}, "nominal_atomic_percent": {"Al": 18.58, "Hf": 7.29, "O": 63.57, "Zr": 10.56}, "method": "One cell of this glass, which learned potentials quenched from the melt and DFT then relaxed. One cell's values scatter about the glass's. Springs kept the hot anions from pairing. So fast a quench leaves more disorder than a real glass has, and the composition may really crystallise or unmix. VASP then calculated the cells in r²SCAN+rVV10 at one k-point, without spin. A cell counts as relaxed if no force is over 0.15 eV/Å. A learned potential proposes how the ions follow a strain or a field, and directions in which it slides are pinned. That can leave one cell's modulus a fifth too high. The moduli are Voigt's averages, an upper bound. Neighbours are counted within 1.32 times the cation's usual distance to its three nearest anions, and their means are over the cations. The mean bond length averages each kind of bond's median. The formation energy is from the elements' crystals and molecules, whose runs had their own cutoff and k-meshes, with no correction. The electrons' responses are plain r²SCAN's. The spectrum is of independent electrons on a finer mesh, with the empty bands raised by HSE06's shift. Tauc's line is fitted where α is 30,000 to 200,000 per cm, and no gap is given where it ends well below the cells' lowest transitions. The index is at 633 nm, from ε∞ in a finite field, with that spectrum's dispersion.", "check_against_measurements": {"summary": "Against measurements on dense films and bulk glasses of oxides and oxynitrides, this method's mean error, and its root-mean-square error in a change, were: density 1% low and 5% (45 cases); Young's modulus 18% low and 21% (29 cases); index 1% high and 3% (34 cases); dielectric constant κ 3% low and 37% (76 cases); Tauc gap 13% low and 23% (31 cases, and 1 with no value). Over amorphous materials of all sorts, they were 1% high and 2% for 50 bond lengths, and 1% high and 13% for 53 coordination numbers. No formation energy or thermal conductivity was compared.", "properties": {"density": {"bar": "met", "least_change_taken_as_resolved": "12%"}, "Young's modulus": {"bar": "missed, with an error in a change of 21% (23% among films), against a bar of 11% and 64% for predicting no change", "least_change_taken_as_resolved": "26%"}, "refractive index": {"bar": "missed, with an error in a change of 4.1% among films, against a bar of 3.5% and 19% for predicting no change", "least_change_taken_as_resolved": "7%"}, "dielectric constant κ": {"bar": "missed, with an error in a change of 37% (45% among films), against a bar of 15% and 90% for predicting no change", "least_change_taken_as_resolved": "57%"}, "Tauc gap": {"bar": "missed, with an error in a change of 23%, against a bar of 9% and 39% for predicting no change", "least_change_taken_as_resolved": "26%"}, "mean bond length": {"bar": "missed, with an error in a change of 2.7% among films, against a bar of 2% and 22% for predicting no change", "least_change_taken_as_resolved": "4%"}, "mean coordination number": {"bar": "missed, with an error in a change of 13% (15% among films), against a bar of 10% and 69% for predicting no change", "least_change_taken_as_resolved": "17%"}}}, "atoms_in_the_cell": {"Al": 18, "Hf": 7, "O": 61, "Zr": 10}, "density_g_per_cm3": 5.609, "youngs_modulus_gpa": 176.5, "mean_coordination": 5.629, "mean_bond_length_angstrom": 1.994, "formation_energy_ev_per_atom": -3.459, "static_dielectric_constant": 15.3, "refractive_index": 1.971, "tauc_gap_ev": 5.258, "bulk_modulus_gpa": 153.821, "shear_modulus_gpa": 67.43, "electronic_dielectric_constant": 3.786, "hse06_gap_between_levels_at_gamma_ev": 5.293, "failures": [], "structure_from_the_learned_potential": {"cubic_cell_side_angstrom": 10.231, "positions_angstrom": {"Al": [[7.756, 4.266, 8.64], [5.178, 2.086, 4.475], [3.421, 5.298, 7.645], [4.367, 3.515, 0.014], [8.82, 9.209, 7.891], [1.989, 8.129, 0.201], [1.382, 9.175, 2.651], [6.247, 6.729, 7.164], [9.256, 6.476, 5.78], [0.031, 1.328, 8.264], [4.856, 9.658, 6.418], [3.937, 0.411, 10.118], [9.315, 9.927, 4.673], [1.584, 6.352, 4.121], [9.449, 3.446, 0.88], [1.842, 4.983, 0.09], [5.051, 2.584, 7.723], [4.33, 7.984, 8.843]], "Hf": [[1.433, 8.181, 7.236], [6.874, 7.458, 3.992], [4.305, 4.801, 4.905], [9.819, 0.588, 1.099], [6.853, 1.28, 9.985], [4.276, 6.683, 1.91], [4.264, 9.594, 3.406]], "O": [[4.248, 1.882, 9.209], [5.365, 0.838, 2.813], [1.007, 6.826, 5.72], [7.889, 10.011, 1.083], [0.168, 5.025, 0.59], [3.17, 9.148, 9.524], [2.599, 4.621, 6.146], [4.909, 4.961, 1.111], [8.286, 0.619, 8.632], [0.986, 9.411, 0.882], [5.695, 5.66, 3.617], [8.21, 2.047, 1.361], [9.425, 2.366, 7.059], [1.35, 2.509, 4.676], [0.365, 2.431, 2.094], [5.485, 8.315, 7.569], [3.109, 7.02, 7.982], [3.085, 8.507, 2.077], [9.142, 7.466, 0.748], [9.462, 4.713, 8.221], [5.611, 10.015, 0.03], [7.162, 5.868, 8.386], [8.904, 6.878, 4.085], [8.762, 4.293, 2.542], [0.296, 9.8, 8.168], [1.893, 4.721, 8.582], [3.129, 1.024, 1.289], [5.833, 2.753, 0.735], [2.729, 3.638, 0.829], [5.596, 8.248, 2.431], [5.656, 0.801, 7.356], [9.507, 7.536, 7.255], [9.616, 4.669, 5.625], [4.488, 4.187, 8.571], [5.204, 7.35, 0.006], [6.534, 1.046, 4.999], [7.98, 4.279, 0.147], [3.008, 9.427, 6.747], [3.269, 6.204, 3.732], [10.189, 2.081, 9.881], [7.814, 9.292, 3.784], [6.575, 2.988, 3.493], [2.315, 0.206, 3.559], [10.044, 10.101, 2.968], [3.89, 3.14, 3.661], [0.891, 7.518, 2.976], [6.85, 2.81, 8.23], [2.601, 6.485, 0.659], [1.584, 1.926, 7.395], [0.833, 4.958, 3.364], [8.39, 9.809, 6.288], [7.388, 6.797, 5.871], [5.082, 3.128, 5.988], [4.881, 5.803, 6.542], [0.904, 7.453, 9.154], [0.648, 9.592, 5.515], [4.082, 0.733, 5.161], [7.887, 8.244, 9.045], [8.886, 1.541, 4.51], [7.348, 6.52, 2.018], [5.228, 8.631, 4.928]], "Zr": [[9.87, 3.379, 4.06], [7.352, 0.98, 3.071], [6.666, 4.291, 1.974], [9.292, 6.582, 9.156], [2.418, 2.366, 2.473], [0.798, 3.862, 7.06], [7.614, 1.417, 6.607], [9.554, 6.246, 2.286], [7.003, 8.161, 0.655], [2.057, 0.791, 5.66]]}}, "structure_relaxed_by_dft": {"cubic_cell_side_angstrom": 10.237, "positions_angstrom": {"Al": [[7.762, 4.279, 8.652], [5.181, 2.083, 4.474], [3.429, 5.299, 7.644], [4.379, 3.512, 0.022], [8.832, 9.22, 7.892], [2.002, 8.135, 0.22], [1.364, 9.183, 2.649], [6.258, 6.747, 7.176], [9.259, 6.487, 5.784], [0.026, 1.338, 8.265], [4.858, 9.669, 6.414], [3.948, 0.403, 10.138], [9.318, 9.928, 4.67], [1.584, 6.348, 4.124], [9.457, 3.443, 0.881], [1.839, 4.98, 0.087], [5.061, 2.587, 7.731], [4.333, 7.99, 8.848]], "Hf": [[1.44, 8.185, 7.243], [6.873, 7.459, 3.996], [4.314, 4.808, 4.91], [9.821, 0.592, 1.09], [6.853, 1.287, 9.985], [4.274, 6.679, 1.911], [4.257, 9.599, 3.397]], "O": [[4.286, 1.873, 9.232], [5.366, 0.841, 2.808], [1.011, 6.833, 5.723], [7.887, 10.025, 1.089], [0.165, 5.023, 0.587], [3.178, 9.152, 9.537], [2.608, 4.632, 6.142], [4.912, 4.959, 1.111], [8.304, 0.63, 8.636], [0.974, 9.411, 0.876], [5.697, 5.661, 3.618], [8.216, 2.048, 1.357], [9.429, 2.371, 7.042], [1.345, 2.504, 4.669], [0.363, 2.431, 2.092], [5.484, 8.327, 7.573], [3.119, 7.024, 7.982], [3.071, 8.508, 2.061], [9.147, 7.468, 0.747], [9.468, 4.717, 8.228], [5.62, 10.009, 0.033], [7.176, 5.884, 8.394], [8.904, 6.876, 4.088], [8.772, 4.286, 2.543], [0.302, 9.814, 8.164], [1.896, 4.735, 8.582], [3.14, 1.023, 1.302], [5.845, 2.753, 0.747], [2.734, 3.638, 0.83], [5.586, 8.244, 2.436], [5.665, 0.805, 7.36], [9.516, 7.549, 7.261], [9.62, 4.683, 5.63], [4.483, 4.181, 8.578], [5.204, 7.348, 0.004], [6.527, 1.023, 4.995], [7.984, 4.278, 0.152], [3.007, 9.443, 6.756], [3.27, 6.206, 3.733], [10.187, 2.096, 9.883], [7.811, 9.286, 3.791], [6.58, 2.988, 3.505], [2.304, 0.187, 3.568], [10.034, 10.107, 2.965], [3.896, 3.145, 3.662], [0.889, 7.517, 2.976], [6.861, 2.814, 8.238], [2.598, 6.477, 0.662], [1.581, 1.94, 7.397], [0.833, 4.954, 3.367], [8.393, 9.818, 6.29], [7.399, 6.819, 5.882], [5.083, 3.124, 5.993], [4.903, 5.801, 6.551], [0.914, 7.466, 9.164], [0.642, 9.594, 5.513], [4.081, 0.732, 5.153], [7.904, 8.267, 9.054], [8.883, 1.536, 4.512], [7.354, 6.529, 2.027], [5.216, 8.629, 4.928]], "Zr": [[9.862, 3.373, 4.072], [7.349, 0.972, 3.075], [6.675, 4.296, 1.981], [9.311, 6.594, 9.163], [2.417, 2.373, 2.479], [0.803, 3.872, 7.058], [7.614, 1.416, 6.606], [9.561, 6.246, 2.288], [7.0, 8.171, 0.652], [2.054, 0.787, 5.666]]}}, "run_times": ["melt and quench on the learned potential PET-MAD-S 1.6 (with VASP's single points, to correct its pressure), 6 runs (96 to 99 atoms): 3,174 to 14,586 s each on 4 vCPUs (AMD EPYC, Intel Xeon).", "r²SCAN+rVV10 relaxation in VASP, 6 runs (96 to 99 atoms): 242 to 354 s each on 16 vCPUs (AMD EPYC).", "r²SCAN response to a field in VASP, 4 runs (96 to 99 atoms): 1,216 to 1,468 s each on 16 vCPUs (AMD EPYC).", "r²SCAN+rVV10 force constants in VASP, 4 runs (96 to 99 atoms): 488 to 657 s each on 16 vCPUs (AMD EPYC).", "r²SCAN+rVV10 elastic constants in VASP, 6 runs (96 to 99 atoms): 667 to 2,979 s each on 16 vCPUs (AMD EPYC, Intel Xeon).", "HSE06 levels in VASP, 4 runs (96 to 99 atoms): 133 to 236 s each on 16 vCPUs (AMD EPYC, Intel Xeon).", "r²SCAN optical spectrum in VASP, 4 runs (96 to 99 atoms): 586 to 1,204 s each on 16 vCPUs (AMD EPYC, Intel Xeon)."]}